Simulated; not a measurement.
{"formula": "MgAg2In", "space_group": "P6_3/mmc", "property": "plasma frequency and Fermi velocity", "method": {"name": "r²SCAN", "program": "The DFT code and BoltzTraP2 26.3.1", "known_error": "In our tests on 28 metals, its plasma frequencies missed the measured ones by 13% in the median and were mostly too high, most of all in the magnets Fe and FeSn, at 1.7 and 2.6 times the measured."}, "notes": ["BoltzTraP2 interpolated the bands from 120 irreducible k-points. The sums over the Fermi surface are at 300 K, without spin–orbit coupling. The plasma frequency is Drude's, unscreened. All electrons are taken to have one mean free path λ, which isn't calculated. Correlations that make electrons heavier are left out."], "values": {"plasma_frequency_eV": 6.73, "rms_fermi_velocity_1e5_m_per_s": 12.6, "resistivity_times_mean_free_path_1e-16_ohm_m2": 14.0, "lowest_plasma_frequency_eV": 6.58, "highest_plasma_frequency_eV": 7.03, "resistivity_times_mean_free_path_along_best_axis_1e-16_ohm_m2": 12.8, "resistivity_times_mean_free_path_along_worst_axis_1e-16_ohm_m2": 14.6}, "structure": {"cell": {"a": 4.66, "c": 8.365}, "sites": [["Mg", "2a", 0, 0, 0], ["Ag", "4f", "1/3", "2/3", 0.5859], ["In", "2c", "1/3", "2/3", 0.25]], "relaxed_in": "r²SCAN", "starting_structure": "a calculated one from the Open Quantum Materials Database"}, "ground_state": {"method": "r²SCAN", "program": "dft", "energy_above_hull_meV_per_atom": 15, "magnetic_order": "none"}, "notes_on_the_results": {"notes": ["The plasma frequency is 6.58 eV in the ab plane and 7.03 along c, with a root mean square of 6.73. On their own k-mesh, these sums have 0.21 states per eV and atom at the Fermi level.", "The resistivity times λ is 14.6 × 10⁻¹⁶ Ω m² in the ab plane and 12.8 along c, with a harmonic mean of 14.0.", "The remaining notes are on the crystal's structure and ground state.", "The crystal lies 15 meV per atom above another structure of this formula, one from the Materials Project in space group Fm-3m."]}, "run_times": {"this_property": ["r²SCAN single point with band energies, 2 runs (8 atoms, 405 k-points): 15 s (bands at 56 k-points) and 21 s (bands at 120 k-points) on 4 vCPUs (Intel Xeon).", "r²SCAN single point with band energies (8 atoms, 405 k-points, bands at 320 k-points): 7 s on 16 vCPUs (AMD EPYC).", "BoltzTraP2, band interpolation and Boltzmann transport, 2 runs (8 atoms, 6 bands): 9 s (56 irreducible k-points) and 13 s (120 irreducible k-points) on 4 vCPUs (AMD EPYC).", "Together these used 5.7 vCPU-minutes."]}}